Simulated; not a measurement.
{"property": "core-level binding energies and their shifts (XPS)", "surface": "α-cristobalite SiO₂(101) with 4.9 single silanols per nm²", "species": "What this step leaves on the surface.", "step": "Co-reactant's ligand exchange, on α-cristobalite SiO₂(101) with 4.9 single silanols per nm²: first Hf(NEtMe)₄ binds at O–H and loses NEtMe as HNEtMe; and in this step HCOOH replaces the grafted group's NEtMe with O₂CH, releasing HNEtMe", "equation": "O–Hf(NEtMe)₃* + HCOOH → O–Hf(NEtMe)₂(O₂CH)* + HNEtMe", "notation": "A star marks what is bound to the surface. The atoms before a grafted atom count the surface's hydrogens that its ligands have taken, and it may be bonded to more. NEtMe is ethylmethylamido.", "molecules": ["Hf(NEtMe)₄, tetrakis(ethylmethylamido)hafnium (TEMAH)", "HCOOH, formic acid", "HNEtMe, ethylmethylamine"], "structure_from": "r²SCAN+rVV10 in our DFT code relaxed it, after a search with a learned potential. Nothing here shows that the step occurs, and the product may have lower forms.", "series": ["Core levels after a step on α-cristobalite SiO₂(101) with 4.9 single silanols per nm²: first M(NEtMe)₄ binds at O–H and loses NEtMe as HNEtMe; and in this step HCOOH replaces the grafted group's NEtMe with O₂CH, releasing HNEtMe, changing the central atom M", "Core levels after a step on α-cristobalite SiO₂(101) with 4.9 single silanols per nm²: first HfL₄ binds at O–H and loses L as HL; and in this step HCOOH replaces the grafted group's L with O₂CH, releasing HL, changing the ligand L", "Core levels after a step on α-cristobalite SiO₂(101) with 4.9 single silanols per nm²: first Hf(NEtMe)₄ binds at O–H and loses NEtMe as HNEtMe; and in this step HY replaces the grafted group's NEtMe with Y, releasing HNEtMe, changing the molecule HY"], "slab": "The slab was cut from the bulk crystal, with two sheets of tetrahedra. Its lowest layers are held at the bulk's places, and their cut bonds are capped with H. Its top was annealed with the learned potential PET-MAD-S 1.6, and r²SCAN+rVV10 then chose among several forms. Here its cell has 66 O, 32 Si, 32 H, Hf, 7 C and 2 N in all, on 1.63 nm², which makes 0.61 of the added species per nm².", "definition": "A binding energy is the energy that takes one electron out of that atom's core shell, with the other electrons relaxed and the nuclei held, as in the main line of an X-ray photoelectron spectrum (XPS). It counts from the clean face's vacuum level, with the substrate's own lines held where they are on the clean face, as spectra are aligned in practice. A measured spectrum counts from the sample's Fermi level, and so lies several eV lower, so it's the distances between the lines here, the substrate's included, that compare with one. A shift is this line less the other, so that a positive one is a higher binding energy. Its initial-state part is the change in the depth of the shell's Kohn–Sham level without a hole, and its final-state part is the rest, which is negative where the hole is better screened. Satellites, multiplets and vibrations are left out.", "method": "Plane-wave PAW DFT in VASP 6.6.1, in r²SCAN, HSE06 and PBEsol, all on that one structure, with a cutoff of 450 eV, real-space projectors, Gaussian smearing of 0.05 eV, the Γ point, and the Coulomb kernel cut off across the vacuum. The PAW files are O, Si_GW, H, Hf_sv_GW, C and N_GW. Each energy is the difference of two self-consistent total energies, with and without the hole (ΔSCF). The hole is spherical and has no spin, and the rest of the core is frozen. The runs have no spin. The electron leaves the slab. Our own classical correction turns the thin slab, with a hole in every cell, into a thick solid with one hole. It treats the hole as a charge in a layered dielectric (after Komsa and Pasquarello, Phys. Rev. Lett. 110, 095505, 2013), whose permittivity is the slab's own answer to a field in r²SCAN. With a hole the bands' fillings are held, with few or no empty bands, so VASP's warnings of too few bands and of their order are expected. The energy is minimised until a step gains under 3 meV, or for at most 16 steps (twice, if those still gain over 30), in PBEsol from the ground state's orbitals, and then in each other functional from the last one's. That aims at the state which grows out of the ground state, though where the hole pulls an empty level down, electrons can drift into it. Charges are Bader's, from critic2, and count the hole's own. They're only a rough guide to a shift, since a hole makes its atom's basin swell, and the border between two atoms of one element moves easily. So a species' gain of Bader electrons overstates what the hole draws from the slab, most of all where its atom is bonded to the surface. A bond here is a distance within about 0.4 Å of the sum of two covalent radii.", "scale": "The calculation gives only differences, so each functional is made to match one measured line of each element, which no shift depends on: Hf 4f7/2 at 14.2 eV from the Fermi level in hafnium (as given by the X-Ray Data Booklet), with HSE06 made to match r²SCAN on HfCl4 gas instead; O 1s at 539.9 eV in H2O gas (as given by Ozaki et al., 2016); N 1s at 405.52 eV in NH3 gas (as given by Jana and Herbert, 2023); C 1s at 290.84 eV in CH4 gas (as given by Wang and Chong, 2025); Si 2p3/2 at 107.1 eV in SiH4 gas (our estimate from the 107.3 eV that Ozaki et al., 2016 give for Si 2p, which we take for the doublet's centre). ", "known_errors": "Our lab check was on OH, water and small molecules on oxides, half of them on TiO₂. r²SCAN missed 14 measured shifts between two lines of one element in one sample by 0.30 eV on average, or 11% of their mean size (HSE06 by 0.31 eV and PBEsol by 0.29 eV), and by 1.1 at most, and had the right sign in 14 of the 14 of 0.2 eV or more. It missed 4 distances between lines of unlike elements by 0.34 eV on average, or 0.16% (HSE06 by 0.26 eV and PBEsol by 0.53 eV), and by 0.5 at most. That met our own marks. It had no case like this one, with such a species on this sort of substrate, so these values' errors may be larger. A transition metal's own line in a compound is less sure: r²SCAN missed 6 measured shifts of Ti, Cr, Fe and Co between gases by 0.45 eV on average, or 18% (HSE06 by 0.30 eV). The scale of Hf is set in a metallic crystal, and carries over to other materials less well. On such scales r²SCAN's binding energies of gases were off from measurements by -0.1 to +0.1 eV for Sn, -1.2 to -0.3 eV for Ti, -1.1 to -0.3 eV for Cr, +0.3 to +0.4 eV for Fe and +0.2 to +0.9 eV for Co (at most 0.3%), and no other element was tested. A distance between such a line and another element's has that error too, and shifts between like compounds should be surer. On the molecules by which we chose the PAW files, r²SCAN's shifts differed on average from those of all-electron PySCF, whose whole core relaxes, by 0.04 eV for Hf (2%; 3 molecules; 0.25 eV in the final-state part alone), 0.03 eV for O (2%; 8 molecules; 0.05 eV in the final-state part alone), 0.04 eV for N (1%; 8 molecules; 0.02 eV in the final-state part alone), 0.05 eV for C (1%; 10 molecules; 0.03 eV in the final-state part alone) and 0.18 eV for Si (7%; 6 molecules; 0.11 eV in the final-state part alone). In tests on a few insulators and semiconductors, a line moved by 0.03 eV on average and 0.16 at most with the holes twice as far apart, at the same coverage (21 holes, in PBEsol); by 0.03 eV on average and 0.10 at most with a thicker slab (9 holes, in PBEsol); by 0.01 eV on average and 0.08 at most with a finer k-mesh (15 holes, in PBEsol); by 0.03 eV on average and 0.13 at most with a cutoff of 600 eV and exact projectors (9 holes, in r²SCAN). Between our thin slabs of one compound, the distance of the substrate's own lines from each other varies by up to about 0.4 eV (0.7 in SrTiO₃). No shift of a surface species from a free molecule was checked against measurements, and such a one also has the error of the face's vacuum level. The lines are for this coverage, and include the field of the species in the other cells. In three PBEsol tests outside metals, a quarter of the coverage moved a line by 0.14 to 0.37 eV, or 14 to 27% of the species' change to the vacuum level. A line also depends on its structure: bonds 0.02 Å shorter moved one molecule's Hf 4f by 0.22 eV.", "substrate": {"about": "Its own lines are of a hole on one atom near the clean slab's middle, which is only 4 Å under its outermost atoms, moved by their initial-state shifts to the mean of that element's atoms there.", "binding_energy_eV": {"Si 2p3/2": {"r²SCAN": 108.64, "HSE06": 108.69, "PBEsol": 108.4}, "O 1s": {"r²SCAN": 537.97, "HSE06": 537.95, "PBEsol": 537.94}}, "electronic_permittivity_in_the_slab's_middle_in_r²SCAN": 2.2, "change_of_the_vacuum_level_from_the_clean_face's_in_r²SCAN_eV": -0.6}, "lines": [{"line": "Hf 4f7/2", "atom": "Hf1", "which_is": "Hf in C7H17HfN2O2, bonded to 2 N and 2 O, and to 2 O of the surface", "atoms_like_it_with_itself": 1, "bond_lengths_ang": {"N": [2.01, 2.09], "O": [2.23, 2.33], "surface O": [1.96, 2.47]}, "height_over_the_clean_face's_outermost_heavy_atom_ang": 1.3, "binding_energy_eV": {"r²SCAN": 21.86, "HSE06": 21.88, "PBEsol": 21.51}, "shifts": [{"from": "free Hf(NEtMe)4's Hf bonded to 4 N", "eV": {"r²SCAN": 1.72, "HSE06": 1.75, "PBEsol": 1.65}, "initial-state_part_in_r²SCAN_eV": 2.05, "final-state_part_in_r²SCAN_eV": -0.33}], "in_r²SCAN": {"bader_charge_without_and_with_the_hole_e": [2.5, 2.56], "species'_gain_of_bader_electrons_with_the_hole": 0.25, "correction_for_the_hole's_images_already_included_eV": 2.23}}, {"line": "O 1s", "atom": "O2", "which_is": "O in C7H17HfN2O2, bonded to C and Hf", "atoms_like_it_with_itself": 2, "bond_lengths_ang": {"C": [1.27], "Hf": [2.23]}, "height_over_the_clean_face's_outermost_heavy_atom_ang": 2.8, "doubt": "Its energy was slow to settle, probably as electrons drifted into a level that the hole pulls down. So every functional's value may include some or all of that transfer, and a measured line may be split, or lie higher. ", "binding_energy_eV": {"r²SCAN": 538.47, "HSE06": 538.52, "PBEsol": 538.47}, "shifts": [{"from": "the substrate's own line", "eV": {"r²SCAN": 0.5, "HSE06": 0.57, "PBEsol": 0.53}, "initial-state_part_in_r²SCAN_eV": 0.68, "final-state_part_in_r²SCAN_eV": -0.18}, {"from": "free HCOOH's O bonded to C", "eV": {"r²SCAN": -0.41, "HSE06": -0.35, "PBEsol": -0.49}, "initial-state_part_in_r²SCAN_eV": 1.16, "final-state_part_in_r²SCAN_eV": -1.57}], "in_r²SCAN": {"bader_charge_without_and_with_the_hole_e": [-1.24, -0.7], "species'_gain_of_bader_electrons_with_the_hole": 0.13, "correction_for_the_hole's_images_already_included_eV": 2.27}}, {"line": "N 1s", "atom": "N3", "which_is": "N in C7H17HfN2O2, bonded to 2 C and Hf", "atoms_like_it_with_itself": 2, "bond_lengths_ang": {"C": [1.45, 1.47], "Hf": [2.01]}, "height_over_the_clean_face's_outermost_heavy_atom_ang": 2.4, "binding_energy_eV": {"r²SCAN": 403.29, "HSE06": 403.33, "PBEsol": 403.48}, "shifts": [{"from": "free Hf(NEtMe)4's N bonded to 2 C and Hf", "eV": {"r²SCAN": 0.54, "HSE06": 0.52, "PBEsol": 0.54}, "initial-state_part_in_r²SCAN_eV": 1.05, "final-state_part_in_r²SCAN_eV": -0.51}], "in_r²SCAN": {"bader_charge_without_and_with_the_hole_e": [-1.26, -1.18], "species'_gain_of_bader_electrons_with_the_hole": 0.12, "correction_for_the_hole's_images_already_included_eV": 2.28}}, {"line": "C 1s", "atom": "C4", "which_is": "C in C7H17HfN2O2, bonded to 3 H and N", "atoms_like_it_with_itself": 2, "bond_lengths_ang": {"H": [1.09, 1.1, 1.1], "N": [1.47]}, "height_over_the_clean_face's_outermost_heavy_atom_ang": 1.3, "binding_energy_eV": {"r²SCAN": 290.8, "HSE06": 290.83, "PBEsol": 290.74}, "shifts": [{"from": "free Hf(NEtMe)4's C bonded to 3 H and N (the mean of 4 such atoms, at 290.79 eV in r²SCAN, which lie from 290.73 to 290.92)", "eV": {"r²SCAN": 0.01, "HSE06": 0.01, "PBEsol": -0.02}, "initial-state_part_in_r²SCAN_eV": 0.55, "final-state_part_in_r²SCAN_eV": -0.54}], "in_r²SCAN": {"bader_charge_without_and_with_the_hole_e": [0.35, -0.78], "species'_gain_of_bader_electrons_with_the_hole": 0.09, "range_of_the_like_atoms'_initial-state_shifts_from_this_one_eV": [0.0, 0.2], "correction_for_the_hole's_images_already_included_eV": 2.21}}, {"line": "C 1s", "atom": "C5", "which_is": "C in C7H17HfN2O2, bonded to 2 H, N and C", "atoms_like_it_with_itself": 2, "bond_lengths_ang": {"H": [1.09, 1.1], "N": [1.47], "C": [1.52]}, "height_over_the_clean_face's_outermost_heavy_atom_ang": 1.8, "binding_energy_eV": {"r²SCAN": 290.85, "HSE06": 290.88, "PBEsol": 290.86}, "shifts": [{"from": "free Hf(NEtMe)4's C bonded to 2 H, N and C", "eV": {"r²SCAN": 0.04, "HSE06": 0.02, "PBEsol": 0.03}, "initial-state_part_in_r²SCAN_eV": 0.6, "final-state_part_in_r²SCAN_eV": -0.56}], "in_r²SCAN": {"bader_charge_without_and_with_the_hole_e": [0.39, -0.73], "species'_gain_of_bader_electrons_with_the_hole": 0.07, "range_of_the_like_atoms'_initial-state_shifts_from_this_one_eV": [0.0, 0.17], "correction_for_the_hole's_images_already_included_eV": 2.24}}, {"line": "C 1s", "atom": "C6", "which_is": "C in C7H17HfN2O2, bonded to H and 2 O", "atoms_like_it_with_itself": 1, "bond_lengths_ang": {"H": [1.1], "O": [1.26, 1.27]}, "height_over_the_clean_face's_outermost_heavy_atom_ang": 2.3, "doubt": "Its energy was slow to settle, probably as electrons drifted into a level that the hole pulls down. So every functional's value may include some or all of that transfer, and a measured line may be split, or lie higher. ", "binding_energy_eV": {"r²SCAN": 294.4, "HSE06": 294.89, "PBEsol": 294.11}, "shifts": [{"from": "free HCOOH's C bonded to H and 2 O", "eV": {"r²SCAN": -1.32, "HSE06": -1.02, "PBEsol": -1.48}, "initial-state_part_in_r²SCAN_eV": 0.88, "final-state_part_in_r²SCAN_eV": -2.2}], "in_r²SCAN": {"bader_charge_without_and_with_the_hole_e": [1.61, 0.42], "species'_gain_of_bader_electrons_with_the_hole": 0.13, "correction_for_the_hole's_images_already_included_eV": 2.27}}, {"line": "C 1s", "atom": "C7", "which_is": "C in C7H17HfN2O2, bonded to 3 H and C", "atoms_like_it_with_itself": 2, "bond_lengths_ang": {"H": [1.09, 1.09, 1.09], "C": [1.52]}, "height_over_the_clean_face's_outermost_heavy_atom_ang": 1.5, "binding_energy_eV": {"r²SCAN": 289.83, "HSE06": 289.83, "PBEsol": 289.83}, "shifts": [{"from": "free Hf(NEtMe)4's C bonded to 3 H and C", "eV": {"r²SCAN": -0.28, "HSE06": -0.28, "PBEsol": -0.28}, "initial-state_part_in_r²SCAN_eV": 0.34, "final-state_part_in_r²SCAN_eV": -0.62}], "in_r²SCAN": {"bader_charge_without_and_with_the_hole_e": [0.08, -1.08], "species'_gain_of_bader_electrons_with_the_hole": 0.06, "range_of_the_like_atoms'_initial-state_shifts_from_this_one_eV": [0.0, 0.28], "correction_for_the_hole's_images_already_included_eV": 2.22}}, {"line": "O 1s", "atom": "O8", "which_is": "surface O bonded to H and Si, and to Hf of the species", "atoms_like_it_with_itself": 1, "bond_lengths_ang": {"H": [0.96], "Si": [1.67], "species Hf": [2.47]}, "height_over_the_clean_face's_outermost_heavy_atom_ang": 0.1, "binding_energy_eV": {"r²SCAN": 539.59, "HSE06": 539.58, "PBEsol": 539.48}, "shifts": [{"from": "the substrate's own line", "eV": {"r²SCAN": 1.61, "HSE06": 1.63, "PBEsol": 1.53}, "initial-state_part_in_r²SCAN_eV": 1.33, "final-state_part_in_r²SCAN_eV": 0.28}], "in_r²SCAN": {"bader_charge_without_and_with_the_hole_e": [-1.44, -0.87], "correction_for_the_hole's_images_already_included_eV": 2.11}}, {"line": "O 1s", "atom": "O9", "which_is": "surface O bonded to Si, and to Hf of the species", "atoms_like_it_with_itself": 1, "bond_lengths_ang": {"Si": [1.61], "species Hf": [1.96]}, "height_over_the_clean_face's_outermost_heavy_atom_ang": -0.4, "binding_energy_eV": {"r²SCAN": 536.78, "HSE06": 536.75, "PBEsol": 536.81}, "shifts": [{"from": "the substrate's own line", "eV": {"r²SCAN": -1.19, "HSE06": -1.2, "PBEsol": -1.13}, "initial-state_part_in_r²SCAN_eV": -0.5, "final-state_part_in_r²SCAN_eV": -0.69}], "in_r²SCAN": {"bader_charge_without_and_with_the_hole_e": [-1.46, -0.83], "correction_for_the_hole's_images_already_included_eV": 2.11}}], "agreement_of_the_functionals": {"shifts_whose_sign_they_agree_on": 8, "shifts_whose_sign_they_disagree_on": 0, "other_shifts_within_0.1_eV_of_zero_in_one_or_more": 2, "their_mean_span": "0.10 eV, or 13% of the shifts' mean size"}, "clean_face's_top_atoms'_binding_energies_in_r²SCAN_eV": ["O bonded to H and Si, 0.3 Å deep: 538.52", "O bonded to 2 Si, 1.3 Å deep: 538.13", "O bonded to 2 Si, 1.9 Å deep: 538.04", "O bonded to 2 Si, 2.9 Å deep: 537.98"], "structure": {"about": "In Å, with z along the outward normal. The atoms with lines are numbered, and the rest of the species and the slab's nearest atoms follow.", "cell_ang": [[12.857, 0.0, 0.0], [-2.052, 12.692, 0.0], [0.0, 0.0, 23.0]], "atoms": ["Hf1 0.00 0.00 0.00", "O2 1.53 -0.71 1.47", "N3 -1.57 -0.56 1.12", "C4 1.24 2.94 -0.01", "C5 -2.87 -0.93 0.54", "C6 1.59 -1.86 0.96", "C7 -3.00 -2.41 0.23", "O8 2.16 0.21 -1.17", "O9 -0.89 -0.24 -1.73", "C -1.21 3.58 1.87", "C -0.21 2.43 1.83", "N 0.20 2.03 0.47", "H -2.16 3.28 1.42", "H -0.85 4.45 1.33", "H -1.40 3.87 2.91", "H 0.69 2.70 2.40", "H -0.66 1.57 2.34", "H 0.94 3.99 0.11", "H 1.44 2.80 -1.07", "H 2.18 2.81 0.54", "C -1.52 -0.82 2.55", "H -2.86 -3.03 1.12", "H -2.25 -2.72 -0.51", "H -3.99 -2.63 -0.18", "H -3.03 -0.35 -0.37", "H -3.66 -0.62 1.24", "H -0.54 -0.60 2.96", "H -1.74 -1.88 2.77", "H -2.26 -0.22 3.09", "O 0.91 -2.14 -0.06", "H 2.26 -2.62 1.40", "H 2.91 0.12 -0.58", "Si -1.24 -0.95 -3.12", "Si 2.51 0.74 -2.71", "H 1.87 -3.17 -1.11", "H -1.02 2.70 -0.65", "O 1.17 1.54 -3.11", "O -0.75 0.08 -4.29", "O -0.43 -2.35 -3.22", "O 3.80 1.70 -2.61", "O 2.72 -0.49 -3.72", "O 2.59 -3.66 -1.54", "O -1.66 3.20 -1.24", "O -2.79 -1.33 -3.35", "O 0.04 4.80 -2.61", "O -6.70 -3.08 -1.16", "O -1.63 -4.67 -2.61", "O -5.30 -1.45 -2.60", "Si -0.02 1.52 -4.20", "H -3.81 2.88 -1.30", "O -4.14 0.87 -3.22", "Si -1.26 3.84 -2.66", "O 2.55 4.95 -3.37", "Si -4.26 -0.70 -3.58", "Si -6.57 -2.45 -2.65"]}, "run_times": ["the ground state of a slab in VASP, in PBEsol and then r²SCAN and then HSE06, with its answer to a field (140 atoms): 2,488 s on 16 vCPUs (AMD EPYC).", "a core hole of a slab in VASP, in PBEsol and then r²SCAN and then HSE06, 9 runs (140 atoms): 1,056 to 1,556 s each on 16 vCPUs (AMD EPYC, Intel Xeon)."]}